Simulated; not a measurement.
{"formula": "Hf2Ni2Rh4B", "space_group": "I4/mmm", "property": "electric field gradients and quadrupole couplings", "method": {"name": "r²SCAN", "program": "our DFT code", "known_error": "In our tests on 74 crystals, none a known magnet or with a U, 83 quadrupole couplings lay typically 10% from the measured ones, but small ones can be far off, and in four salts with nearly degenerate d orbitals Fe's Mössbauer splittings were mostly 1.6 to 3 times too large."}, "notes": ["The gradients are for atoms at rest. Vzz is the tensor's principal value of largest size. A coupling is the size of eQVzz/h, for the isotope's tabulated quadrupole moment Q (Stone, IAEA, INDC(NDS)-0833, 2021).", "Spin–orbit coupling is left out, which can move the gradients at and beside Hf. In our tests it moved some heavy elements' by next to nothing, and Bi's in Bi₂Se₃ by over half.", "The gradient at Ni is less sure than the known error says. In our repeats of gradients over 0.3 × 10²¹ V/m² that passed our other checks, our DFT code's and VASP's sizes differed by over a quarter at 17 of 48 sites of Ni and 12 of 44 of Ir, against 4% of all others.", "The gradients are those of the magnetic state, whose order, uneven filling of the orbitals or slight distortion can give a site a gradient or an asymmetry that the structure's symmetry forbids. Where it makes a site's atoms differ, the largest is given. An NQR line leaves out the hyperfine field of that order, which would split it."], "caution": "Some of these results are doubtful; see the notes after them.", "structure": {"cell": {"a": 5.646, "c": 7.597}, "sites": [["Hf", "4d", 0, 0.5, 0.25], ["Ni", "4e", 0, 0, 0.2582], ["Rh", "8h", 0.2566, 0.2566, 0], ["B", "2a", 0, 0, 0]], "relaxed_in": "r²SCAN", "starting_structure": "a calculated one from the Alexandria database"}, "values": {"sites": {"Hf": {"Vzz_1e21_V_per_m2": -4.12, "asymmetry": 0.0, "isotope": "177Hf", "quadrupole_coupling_size_MHz": 336, "highest_NQR_line_MHz": 71.9}, "Ni": {"Vzz_1e21_V_per_m2": 0.77, "asymmetry": 0.0, "isotope": "61Ni", "quadrupole_coupling_size_MHz": 3.02, "highest_NQR_line_MHz": 1.51}, "Rh": {"Vzz_1e21_V_per_m2": -4.94, "asymmetry": 0.61}, "B": {"Vzz_1e21_V_per_m2": 0.21, "asymmetry": 0.0, "Vzz_axis": "along c (towards a neighbouring Ni)", "isotope": "11B", "quadrupole_coupling_size_MHz": 0.211, "highest_NQR_line_MHz": 0.105}}}, "ground_state": {"method": "r²SCAN", "program": "our DFT code", "energy_above_hull_meV_per_atom": 0, "magnetic_order": "ferromagnetic"}, "notes_on_the_results": {"notes": ["By Löwdin's projections, B's p orbital along the axis of Vzz holds 0.88 electrons, and the two across it 0.89 each on average. These counts move charge from anions to cations, so they compare only between sites with like neighbours, and to about 0.03 electron. In our tests an imbalance of under 0.2 electron followed the gradient poorly.", "At Hf, Ni and Rh, a coarser mesh of k-points may change the gradient by up to a quarter, or by 0.04 × 10²¹ V/m² where it is small.", "The remaining notes are on the crystal's structure and ground state.", "DFT often gives a metal weak moments that the real one lacks, so this one's may not be real."]}, "run_times": {"this_property": ["Our DFT code, r²SCAN single point with electric field gradients, 2 runs (9 atoms, spin-polarised): 41 s (1,536 k-points) and 87 s (15×15×15 k-mesh) on 16 vCPUs (AMD EPYC).", "Our DFT code, r²SCAN single point (9 atoms, 9×9×9 k-mesh, spin-polarised): 98 s on 4 vCPUs (AMD EPYC).", "Together these used 41 vCPU-minutes."]}}